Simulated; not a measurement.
{"formula": "ZrRu3C", "space_group": "Pm-3m", "property": "Seebeck coefficient against doping and temperature", "of": {"carriers": "holes"}, "method": {"name": "Boltzmann equation at a constant relaxation time, on HSE06's bands with spin–orbit coupling, as our own script fitted them to its levels and r²SCAN's", "program": "The DFT code and BoltzTraP2 26.3.1", "known_error": "In our tests on five undoped semimetals at 300 K, it had the wrong sign in two, and missed the measured coefficients by 8 to 79 μV/K, while it gave another, Fe₂VAl, a false gap of about 1 eV. In later tests with the DFT code on ScAs and WSi₂, whose bands overlap by over 1 eV, it had the right signs, and missed their small coefficients by up to 7 μV/K. Our only test on a doped crystal whose bands overlap by over 0.1 eV in r²SCAN was Cu₃SbSe₄, which is really a semiconductor, and there it missed measured coefficients by up to 370 μV/K."}, "notes": ["Each mass is that of one parabolic band with as many holes and the same conductivity or Seebeck coefficient. Those are of the holes alone, and count the undoped crystal's own among them.", "While one sign of carrier conducts, the coefficient depends on how the relaxation time changes with energy, and not on its length. The second set of values has scattering in proportion to the density of states, which in doped crystals missed measurements by more, nearly always falling short, and sometimes had the wrong sign. Among undoped semimetals it had the measured sign in CoSi, NbP, NbAs, TaAs and ScAs, but on r²SCAN's bands not in Fe₂VAl.", "Doping only moves the Fermi level in the static crystal's bands, which is crude at 10²¹ per cm³. Phonon drag and polarons are left out, and whether the crystal can be so doped or so heated isn't calculated."], "caution": "Some of these results are doubtful; see the notes after them.", "structure": {"cell": {"a": 4.072}, "sites": [["Zr", "1a", 0, 0, 0], ["Ru", "3c", 0, 0.5, 0.5], ["C", "1b", 0.5, 0.5, 0.5]], "relaxed_in": "r²SCAN", "starting_structure": "a calculated one from the Materials Project"}, "values": {"net_doping_per_cm3": [1e+18, 1e+19, 1e+20, 1e+21], "seebeck_coefficient_microvolt_per_K": {"300 K": [0, 0, 0, 1], "600 K": [0, 0, 0, 1], "900 K": [1, 1, 1, 2]}, "seebeck_coefficient_with_scattering_by_density_of_states_microvolt_per_K": {"300 K": [2, 2, 2, 2], "600 K": [4, 4, 4, 3], "900 K": [5, 5, 5, 4]}, "conductivity_over_relaxation_time_1e18_per_ohm_m_s": {"300 K": [330, 330, 330, 330], "600 K": [330, 330, 330, 330], "900 K": [340, 340, 340, 340]}, "undoped_seebeck_coefficient_microvolt_per_K": {"300 K": 0, "600 K": 0, "900 K": 1}, "undoped_seebeck_coefficient_with_scattering_by_density_of_states_microvolt_per_K": {"300 K": 2, "600 K": 4, "900 K": 5}, "undoped_conductivity_over_relaxation_time_1e18_per_ohm_m_s": {"300 K": 330, "600 K": 330, "900 K": 340}, "undoped_carriers_of_each_sign_per_cm3": {"300 K": 3.4e+21, "600 K": 3.5e+21, "900 K": 3.5e+21}, "fermi_level_below_the_valence_band_top_eV": {"300 K": [1.02, 1.02, 1.03, 1.09], "600 K": [1.02, 1.02, 1.03, 1.09], "900 K": [1.02, 1.02, 1.03, 1.09]}, "conductivity_mass_in_electron_masses": {"300 K": [0.59, 0.59, 0.59, 0.6], "600 K": [0.59, 0.59, 0.59, 0.61], "900 K": [0.6, 0.6, 0.6, 0.61]}, "seebeck_mass_in_electron_masses": {"300 K": [0.88, 0.88, 0.89, 0.94], "600 K": [0.91, 0.91, 0.91, 0.95], "900 K": [0.92, 0.92, 0.93, 0.95]}, "highest_power_factor_over_relaxation_time_1e10_W_per_m_K2_s": {"300 K": 0.017, "600 K": 0.072, "900 K": 0.15}, "doping_at_that_power_factor_per_cm3": {"300 K": 1e+21, "600 K": 1e+21, "900 K": 1e+21}, "seebeck_coefficient_at_that_power_factor_microvolt_per_K": {"300 K": 1, "600 K": 1, "900 K": 2}, "overlap_of_these_bands_eV": 1.88}, "ground_state": {"method": "r²SCAN", "program": "dft", "energy_above_hull_meV_per_atom": 30, "magnetic_order": "none"}, "notes_on_the_results": {"notes": ["The bands are r²SCAN's, corrected by a fit to HSE06's own levels at 58 k-points. Near the edges the fit misses a point that is left out of it by about 9 meV, on average.", "The bands have an overlap of 1.88 eV, against an overlap of 1.77 eV in r²SCAN with spin–orbit coupling. A narrow gap or an overlap can change much with the method, and these results with it.", "Within 0.3 eV of their top, the valence bands have maxima at Γ (one valley) and at R (one valley, 0.22 eV lower). Valleys with a barrier of under 15 meV between them count as one.", "BoltzTraP2 interpolated the bands from 560 k-points that symmetry leaves distinct, and misses further points in and around the overlap by about 2 meV.", "If the real crystal has a gap, even HSE06 may leave it too narrow or closed, since the structure was relaxed without one, which can move the bonds that set it.", "The undoped crystal's own electrons and holes change the coefficient by 10 μV/K or more up to 10²¹ per cm³ at 300 K, up to 10²¹ at 600 K and up to 10²¹ at 900 K, and the second set's often at heavier doping and lower temperature too. Those values hang on the overlap, and on giving electrons and holes the same relaxation time.", "The undoped values hang on the overlap, and the coefficient above all on the assumption that electrons and holes have the same relaxation time.", "The highest power factor is sought among the dopings of 10¹⁷ to 10²¹ per cm³ that give the coefficient the carriers' own sign, and leave the Fermi level within 0.5 eV of the overlap. At 300, 600 and 900 K it is still rising at one of those limits. At 300, 600 and 900 K its coefficient is under 100 μV/K in size, so the carriers' own conduction of heat would leave a poor thermoelectric."]}, "run_times": {"this_property": ["r²SCAN+SOC single point with band energies, 5 runs (5 atoms, 686 k-points): from 18 s (bands at 12 k-points) to 40 s (bands at 10 k-points) on 4 vCPUs, summing to 2.2 min.", "r²SCAN+SOC single point with band energies, 5 runs (5 atoms, 686 k-points): from 10 s (bands at 120 k-points) to 13 s (bands at 119 k-points) on 16 vCPUs (AMD EPYC), summing to 56 s.", "Gaussian-process model of a hybrid's correction to the bands, 4 runs: 1 to 2 s each on 4 vCPUs (AMD EPYC), summing to 5 s.", "HSE06+SOC single point with band energies, 3 runs (5 atoms, 5×5×5 k-mesh, light settings): from 4.1 min (bands at 15 k-points) to 5.5 min (bands at 18 k-points) on 16 vCPUs (AMD EPYC), summing to 14 min.", "BoltzTraP2, band interpolation and Boltzmann transport (5 atoms, 10 bands, 560 irreducible k-points): 42 s on 4 vCPUs (AMD EPYC).", "BoltzTraP2, band interpolation and search for valleys (5 atoms, 10 bands, 560 irreducible k-points): 34 s on 4 vCPUs (AMD EPYC).", "Together these used 4.2 vCPU-hours."]}}